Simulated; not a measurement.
{"material": "amorphous Lu₀.₈Ti₀.₂O₁.₆ on Si", "family": "amorphous insulators on silicon, germanium and other cubic channels", "design": {"channel": "Si", "host": "Lu", "guest": "Ti", "share": 0.2, "nitrogen": 0}, "what": "one periodic stack of amorphous Lu₀.₈Ti₀.₂O₁.₆ and Si(001), with two interfaces", "formula": "Lu36Ti9O88Si88", "method": "A stack is periodic, with two abrupt interfaces on Si(001), and has no native oxide, interlayer, hydrogen or fixed charge. The insulator has just enough extra anions to take the electrons of the faces' cut bonds. The insulator was melted and quenched between the faces by the learned potential PET-MAD, with every mass set to 25 u, under restraints that keep the channel whole, its back bonds free of anions, the anions apart and the film unpolarised. Then r²SCAN relaxed it for up to about eight steps at one k-point, with the channel's inner planes held, and lined up the two sides by the potentials at their atoms. The insulator's edges are medians over 6 cells of the glass alone, which PET-MAD quenched and r²SCAN relaxed. They are from PBE0 with 1/ε∞ of exact exchange, in one snapshot of PET-MAD's zero-point and 300 K vibrations. The channel's edges are HSE06's at r²SCAN's lattice, with the valence edge raised as spin–orbit coupling raises r²SCAN's. The code is our DFT code, but for the channel's lattice and spin–orbit shift and the glass's ε∞, which are VASP's.", "check_against_measurements": {"summary": "This method failed its check, against internal photoemission from one group on 12 channels and photoemission from seven groups on silicon. Between channels, a change in the insulator's conduction edge over the channel's valence edge was 0.68 eV off (root mean square), where 0.5 was allowed and predicting no change gives 0.70. A change of insulator was 0.69 eV off for electrons, against 0.64, and 0.87 for holes, against 0.92. Without silica, both were about twice as far off as predicting no change. Against internal photoemission, the conduction edges of insulators other than silica lay 0.5 eV too low on silicon, on average, and 0.5 eV too high on germanium. Barriers for holes were 0.7 eV too high on average, and Al₂O₃'s and HfO₂'s on silicon 0.9 to 2.3 eV too high. Nine of the alloy channels weren't compared, SiGe among them. The channel's gap, which the barrier for electrons subtracts, is unchecked, as are the density, the permittivity and the bonds.", "properties": {}}, "caveats": ["The potential feels no long-range field, and it sets where the ions near the interface end up, and so the interface's dipole. Melting eight pairs again in r²SCAN moved their mean barriers by up to 0.7 eV, and the standard errors leave that out.", "A stack has a gap if r²SCAN gives it over 0.3 eV at its one k-point. The others are averaged in, and the mean is unsound if they are the majority.", "By our own rule, a cell is partly crystallised if its cations' strongest Bragg peak is over half a perfect crystal's. Glassy ones have 0.15 to 0.4 of it, and some lie between.", "The hybrid's gaps of these glasses can miss those of real films by about 2 eV either way. Silica's is 9.9 eV against a measured 8.9 (Afanas'ev and Stesmans, 2000)."], "against_photoemission": "This very pair wasn't compared. In the check's Lu₂O₃ on Si, the insulator's conduction edge over the channel's valence edge is 0.32 eV below one group's measured value, and the barrier for holes is 0.57 eV above what follows from that group's gap of the insulator. This design may miss by another amount.", "this_stack": {"electron_barrier_ev": 1.304, "hole_barrier_ev": 3.152, "r2scan_gap_at_one_k_point_ev": 1.092}, "mean_of_all_stacks": {"electron_barrier_ev": 1.556, "hole_barrier_ev": 2.899, "percent_with_a_gap": 90.0}, "partly_crystallised": false, "strongest_bragg_peak_of_the_cations": 0.367, "mean_atom_of_the_channel_faces": {"bonds_to_insulator_anions": 2.0, "bonds_to_insulator_cations": 0.0, "bonds_along_the_face": 0.0, "share_with_under_four_bonds": 0.0}, "largest_force_left_ev_angstrom": 0.079, "quench_ps": 13.8, "structure_from_learned_potential": {"lattice_angstrom": [[10.88, 0.0, 0.0], [0.0, 10.88, 0.0], [0.0, 0.0, 31.082]], "sites_fractional": [["Si", 0.0145, 0.0044, 0.4357], ["Si", 0.2228, 0.209, 0.4405], ["Si", 0.0248, 0.5132, 0.4391], ["Si", 0.228, 0.7401, 0.4325], ["Si", 0.5191, 0.0309, 0.4441], ["Si", 0.7396, 0.2358, 0.4354], ["Si", 0.5126, 0.5253, 0.4385], ["Si", 0.7307, 0.7269, 0.4396], ["Si", 0.1267, 0.3651, 0.3969], ["Si", 0.3744, 0.1209, 0.3958], ["Si", 0.1212, 0.8754, 0.3891], ["Si", 0.377, 0.6306, 0.3928], ["Si", 0.6225, 0.3789, 0.3955], ["Si", 0.8781, 0.1234, 0.3934], ["Si", 0.6219, 0.8771, 0.3991], ["Si", 0.8743, 0.619, 0.3964], ["Si", 0.0005, 0.2503, 0.3502], ["Si", 0.2527, 0.0002, 0.3493], ["Si", 0.9937, 0.7461, 0.3497], ["Si", 0.2511, 0.4962, 0.3517], ["Si", 0.4973, 0.2514, 0.3515], ["Si", 0.7488, 0.9966, 0.3517], ["Si", 0.5026, 0.7554, 0.3507], ["Si", 0.7497, 0.4984, 0.3508], ["Si", 0.125, 0.125, 0.3063], ["Si", 0.375, 0.375, 0.3063], ["Si", 0.125, 0.625, 0.3063], ["Si", 0.375, 0.875, 0.3063], ["Si", 0.625, 0.125, 0.3063], ["Si", 0.875, 0.375, 0.3063], ["Si", 0.625, 0.625, 0.3063], ["Si", 0.875, 0.875, 0.3063], ["Si", 0.0, 0.0, 0.2625], ["Si", 0.25, 0.25, 0.2625], ["Si", 0.0, 0.5, 0.2625], ["Si", 0.25, 0.75, 0.2625], ["Si", 0.5, 0.0, 0.2625], ["Si", 0.75, 0.25, 0.2625], ["Si", 0.5, 0.5, 0.2625], ["Si", 0.75, 0.75, 0.2625], ["Si", 0.125, 0.375, 0.2188], ["Si", 0.375, 0.125, 0.2188], ["Si", 0.125, 0.875, 0.2188], ["Si", 0.375, 0.625, 0.2188], ["Si", 0.625, 0.375, 0.2188], ["Si", 0.875, 0.125, 0.2188], ["Si", 0.625, 0.875, 0.2188], ["Si", 0.875, 0.625, 0.2188], ["Si", 0.0, 0.25, 0.175], ["Si", 0.25, 0.0, 0.175], ["Si", 0.0, 0.75, 0.175], ["Si", 0.25, 0.5, 0.175], ["Si", 0.5, 0.25, 0.175], ["Si", 0.75, 0.0, 0.175], ["Si", 0.5, 0.75, 0.175], ["Si", 0.75, 0.5, 0.175], ["Si", 0.125, 0.125, 0.1313], ["Si", 0.375, 0.375, 0.1313], ["Si", 0.125, 0.625, 0.1313], ["Si", 0.375, 0.875, 0.1313], ["Si", 0.625, 0.125, 0.1313], ["Si", 0.875, 0.375, 0.1313], ["Si", 0.625, 0.625, 0.1313], ["Si", 0.875, 0.875, 0.1313], ["Si", 0.9977, 0.0037, 0.0832], ["Si", 0.2525, 0.2502, 0.0856], ["Si", 0.9997, 0.4981, 0.0875], ["Si", 0.2526, 0.7529, 0.0862], ["Si", 0.4953, 0.0021, 0.0857], ["Si", 0.7541, 0.248, 0.086], ["Si", 0.4935, 0.5031, 0.0871], ["Si", 0.7509, 0.7524, 0.0885], ["Si", 0.1293, 0.3813, 0.0427], ["Si", 0.3766, 0.1297, 0.0379], ["Si", 0.1369, 0.8811, 0.0402], ["Si", 0.3797, 0.6348, 0.0407], ["Si", 0.6197, 0.3733, 0.0466], ["Si", 0.8773, 0.1365, 0.035], ["Si", 0.6258, 0.8744, 0.045], ["Si", 0.8774, 0.6289, 0.0452], ["Si", 0.0422, 0.2459, 0.9907], ["Si", 0.2328, 0.0283, 0.9907], ["Si", 0.0239, 0.7358, 0.0019], ["Si", 0.232, 0.5287, 0.0003], ["Si", 0.5269, 0.2387, 0.9962], ["Si", 0.7218, 0.0167, 0.9992], ["Si", 0.5333, 0.733, 0.9964], ["Si", 0.7269, 0.516, 0.0069], ["O", 0.074, 0.1665, 0.8253], ["Ti", 0.8938, 0.8599, 0.5261], ["O", 0.7806, 0.7634, 0.4872], ["O", 0.7439, 0.9445, 0.9537], ["O", 0.7626, 0.3033, 0.66], ["O", 0.111, 0.1146, 0.9984], ["O", 0.5773, 0.2338, 0.7437], ["O", 0.2194, 0.879, 0.7949], ["Ti", 0.5916, 0.8746, 0.7092], ["O", 0.9548, 0.9268, 0.4747], ["O", 0.924, 0.121, 0.7202], ["O", 0.0062, 0.4797, 0.4894], ["Lu", 0.4545, 0.6137, 0.7426], ["O", 0.2139, 0.4574, 0.6516], ["Ti", 0.9105, 0.3749, 0.6516], ["O", 0.3801, 0.6966, 0.7983], ["O", 0.0586, 0.9165, 0.8707], ["Lu", 0.8908, 0.3623, 0.5319], ["O", 0.2889, 0.4737, 0.9572], ["Ti", 0.0995, 0.8629, 0.6064], ["Lu", 0.3317, 0.5901, 0.6129], ["O", 0.2478, 0.7893, 0.4803], ["O", 0.7814, 0.1529, 0.8039], ["Lu", 0.6416, 0.1378, 0.5283], ["O", 0.0652, 0.9976, 0.6383], ["Ti", 0.2467, 0.8322, 0.7378], ["O", 0.2903, 0.2125, 0.5793], ["Lu", 0.2328, 0.27, 0.8007], ["Lu", 0.1244, 0.1195, 0.8915], ["Lu", 0.6575, 0.3503, 0.7972], ["O", 0.7971, 0.9952, 0.5448], ["Lu", 0.5888, 0.647, 0.648], ["Lu", 0.9235, 0.1048, 0.5933], ["O", 0.2398, 0.4765, 0.5578], ["O", 0.6693, 0.1849, 0.8953], ["Lu", 0.1475, 0.3427, 0.5977], ["O", 0.4093, 0.8349, 0.7215], ["O", 0.9337, 0.9021, 0.7861], ["O", 0.9272, 0.109, 0.9052], ["O", 0.5547, 0.0617, 0.5856], ["O", 0.6342, 0.6203, 0.9847], ["Lu", 0.35, 0.3749, 0.6921], ["O", 0.5499, 0.8224, 0.5481], ["O", 0.7735, 0.7637, 0.5683], ["O", 0.6214, 0.6247, 0.4565], ["O", 0.0219, 0.2451, 0.6444], ["O", 0.7813, 0.5644, 0.8857], ["Lu", 0.9255, 0.8988, 0.6939], ["O", 0.2664, 0.9484, 0.5802], ["O", 0.4837, 0.3104, 0.6396], ["Lu", 0.6404, 0.3747, 0.6003], ["O", 0.3209, 0.6986, 0.5531], ["O", 0.2045, 0.6716, 0.7311], ["Lu", 0.8834, 0.6285, 0.595], ["Lu", 0.4222, 0.1341, 0.6274], ["O", 0.8262, 0.3293, 0.8579], ["O", 0.6184, 0.121, 0.9864], ["Ti", 0.3975, 0.8322, 0.5721], ["O", 0.1317, 0.2577, 0.7422], ["O", 0.4407, 0.5491, 0.6767], ["O", 0.133, 0.621, 0.4447], ["Lu", 0.9067, 0.5845, 0.9362], ["O", 0.0317, 0.5208, 0.8946], ["Lu", 0.8007, 0.573, 0.7225], ["O", 0.1853, 0.7203, 0.6275], ["Lu", 0.421, 0.9042, 0.8176], ["O", 0.784, 0.2417, 0.5731], ["O", 0.5534, 0.9691, 0.7698], ["O", 0.121, 0.0995, 0.4568], ["O", 0.5073, 0.2996, 0.9488], ["O", 0.4443, 0.4826, 0.4816], ["O", 0.5802, 0.5255, 0.7858], ["Lu", 0.6373, 0.6495, 0.533], ["O", 0.0863, 0.4167, 0.81], ["O", 0.9562, 0.7716, 0.9557], ["O", 0.2728, 0.2531, 0.8733], ["Lu", 0.1988, 0.425, 0.9017], ["Ti", 0.0585, 0.8479, 0.8176], ["Lu", 0.49, 0.5924, 0.8441], ["Lu", 0.1891, 0.0907, 0.536], ["O", 0.5447, 0.7859, 0.8542], ["O", 0.6269, 0.695, 0.7198], ["O", 0.5378, 0.5527, 0.5877], ["O", 0.0293, 0.9571, 0.5574], ["O", 0.7651, 0.5511, 0.6493], ["O", 0.0086, 0.7257, 0.5465], ["Ti", 0.4642, 0.1129, 0.7386], ["Lu", 0.5856, 0.9087, 0.9047], ["O", 0.8073, 0.0217, 0.6418], ["O", 0.8289, 0.429, 0.7742], ["O", 0.3627, 0.1185, 0.7845], ["O", 0.7684, 0.5081, 0.5523], ["O", 0.3341, 0.1638, 0.694], ["Ti", 0.8065, 0.1561, 0.8668], ["Lu", 0.6933, 0.3888, 0.9068], ["O", 0.963, 0.4689, 0.6947], ["O", 0.7917, 0.4453, 0.9656], ["O", 0.3284, 0.4453, 0.7575], ["O", 0.3087, 0.5226, 0.8557], ["Lu", 0.7505, 0.9627, 0.795], ["O", 0.5521, 0.3803, 0.8578], ["Lu", 0.9619, 0.2513, 0.7771], ["O", 0.2488, 0.0254, 0.9394], ["Lu", 0.1155, 0.1263, 0.695], ["O", 0.0409, 0.6794, 0.8182], ["O", 0.045, 0.2222, 0.5516], ["O", 0.6366, 0.1302, 0.4492], ["Lu", 0.4611, 0.2138, 0.8885], ["O", 0.4804, 0.0279, 0.4934], ["O", 0.4646, 0.0247, 0.8706], ["Lu", 0.0812, 0.6286, 0.6797], ["Lu", 0.2099, 0.5722, 0.7991], ["O", 0.5462, 0.0388, 0.6864], ["O", 0.9659, 0.7774, 0.6358], ["O", 0.1315, 0.9255, 0.7126], ["Lu", 0.8998, 0.9197, 0.9125], ["O", 0.9721, 0.4479, 0.5999], ["O", 0.274, 0.2389, 0.4885], ["O", 0.6485, 0.8313, 0.6564], ["O", 0.79, 0.2754, 0.482], ["Lu", 0.1644, 0.6382, 0.5184], ["Lu", 0.7371, 0.1311, 0.693], ["Lu", 0.6787, 0.9191, 0.5974], ["O", 0.5512, 0.2996, 0.5449], ["O", 0.1126, 0.6196, 0.9853], ["Lu", 0.3784, 0.3582, 0.5283], ["O", 0.4347, 0.7677, 0.6233], ["O", 0.7466, 0.9372, 0.7249], ["Lu", 0.9266, 0.5087, 0.8365], ["O", 0.499, 0.8007, 0.9525], ["O", 0.764, 0.9624, 0.8645], ["O", 0.9293, 0.7097, 0.7162], ["O", 0.0745, 0.2828, 0.9409]]}, "structure_after_r2scan": {"lattice_angstrom": [[10.88, 0.0, 0.0], [0.0, 10.88, 0.0], [0.0, 0.0, 31.082]], "sites_fractional": [["Si", 0.0125, 0.0038, 0.4354], ["Si", 0.2218, 0.2068, 0.4403], ["Si", 0.0246, 0.5134, 0.4398], ["Si", 0.2272, 0.7407, 0.4338], ["Si", 0.5184, 0.0295, 0.4441], ["Si", 0.7381, 0.2351, 0.4354], ["Si", 0.5131, 0.5248, 0.4383], ["Si", 0.7317, 0.7258, 0.4396], ["Si", 0.1253, 0.3644, 0.3977], ["Si", 0.3742, 0.1199, 0.396], ["Si", 0.1207, 0.8742, 0.3896], ["Si", 0.3765, 0.6315, 0.3938], ["Si", 0.6223, 0.3784, 0.3957], ["Si", 0.8772, 0.1242, 0.3936], ["Si", 0.6223, 0.8766, 0.3997], ["Si", 0.8748, 0.6185, 0.3967], ["Si", 0.0004, 0.2501, 0.3501], ["Si", 0.252, 0.9994, 0.3493], ["Si", 0.9937, 0.7455, 0.3496], ["Si", 0.2507, 0.4965, 0.352], ["Si", 0.4971, 0.2508, 0.3514], ["Si", 0.7483, 0.9964, 0.3517], ["Si", 0.5026, 0.755, 0.3508], ["Si", 0.7497, 0.498, 0.3507], ["Si", 0.125, 0.125, 0.3063], ["Si", 0.375, 0.375, 0.3063], ["Si", 0.125, 0.625, 0.3063], ["Si", 0.375, 0.875, 0.3063], ["Si", 0.625, 0.125, 0.3063], ["Si", 0.875, 0.375, 0.3063], ["Si", 0.625, 0.625, 0.3063], ["Si", 0.875, 0.875, 0.3063], ["Si", 0.0, 0.0, 0.2625], ["Si", 0.25, 0.25, 0.2625], ["Si", 0.0, 0.5, 0.2625], ["Si", 0.25, 0.75, 0.2625], ["Si", 0.5, 0.0, 0.2625], ["Si", 0.75, 0.25, 0.2625], ["Si", 0.5, 0.5, 0.2625], ["Si", 0.75, 0.75, 0.2625], ["Si", 0.125, 0.375, 0.2188], ["Si", 0.375, 0.125, 0.2188], ["Si", 0.125, 0.875, 0.2188], ["Si", 0.375, 0.625, 0.2188], ["Si", 0.625, 0.375, 0.2188], ["Si", 0.875, 0.125, 0.2188], ["Si", 0.625, 0.875, 0.2188], ["Si", 0.875, 0.625, 0.2188], ["Si", 0.0, 0.25, 0.175], ["Si", 0.25, 0.0, 0.175], ["Si", 0.0, 0.75, 0.175], ["Si", 0.25, 0.5, 0.175], ["Si", 0.5, 0.25, 0.175], ["Si", 0.75, 0.0, 0.175], ["Si", 0.5, 0.75, 0.175], ["Si", 0.75, 0.5, 0.175], ["Si", 0.125, 0.125, 0.1313], ["Si", 0.375, 0.375, 0.1313], ["Si", 0.125, 0.625, 0.1313], ["Si", 0.375, 0.875, 0.1313], ["Si", 0.625, 0.125, 0.1313], ["Si", 0.875, 0.375, 0.1313], ["Si", 0.625, 0.625, 0.1313], ["Si", 0.875, 0.875, 0.1313], ["Si", 0.9981, 0.0036, 0.0835], ["Si", 0.2522, 0.25, 0.086], ["Si", 0.9999, 0.4978, 0.088], ["Si", 0.2523, 0.7522, 0.0868], ["Si", 0.4959, 0.0018, 0.0863], ["Si", 0.754, 0.2471, 0.0864], ["Si", 0.4932, 0.5031, 0.0876], ["Si", 0.7506, 0.7523, 0.0891], ["Si", 0.1286, 0.3806, 0.0434], ["Si", 0.3773, 0.1299, 0.0387], ["Si", 0.1358, 0.8797, 0.0408], ["Si", 0.3788, 0.6344, 0.0413], ["Si", 0.619, 0.3723, 0.0475], ["Si", 0.8769, 0.1352, 0.0353], ["Si", 0.6259, 0.8741, 0.0459], ["Si", 0.8767, 0.6281, 0.0462], ["Si", 0.0421, 0.2421, 0.9926], ["Si", 0.2342, 0.027, 0.9927], ["Si", 0.0225, 0.7339, 0.0032], ["Si", 0.2311, 0.5273, 0.0019], ["Si", 0.5277, 0.2373, 0.9974], ["Si", 0.7221, 0.0152, 0.0005], ["Si", 0.5328, 0.7331, 0.9984], ["Si", 0.7264, 0.5151, 0.0086], ["O", 0.0737, 0.1661, 0.8261], ["Ti", 0.8899, 0.8625, 0.5262], ["O", 0.7814, 0.7602, 0.4877], ["O", 0.7446, 0.9437, 0.9548], ["O", 0.7605, 0.3006, 0.6615], ["O", 0.1126, 0.1124, 0.0016], ["O", 0.5774, 0.2326, 0.7453], ["O", 0.2202, 0.8755, 0.7954], ["Ti", 0.5938, 0.8713, 0.711], ["O", 0.9507, 0.9281, 0.4747], ["O", 0.9237, 0.1178, 0.7206], ["O", 0.0051, 0.484, 0.491], ["Lu", 0.4543, 0.6115, 0.7437], ["O", 0.2109, 0.4526, 0.6522], ["Ti", 0.9091, 0.3688, 0.6511], ["O", 0.3794, 0.6919, 0.7998], ["O", 0.0637, 0.9152, 0.8729], ["Lu", 0.8897, 0.3605, 0.5318], ["O", 0.2885, 0.4731, 0.9586], ["Ti", 0.096, 0.851, 0.6032], ["Lu", 0.3325, 0.5827, 0.6124], ["O", 0.242, 0.79, 0.4821], ["O", 0.7836, 0.1521, 0.8047], ["Lu", 0.6389, 0.1369, 0.5278], ["O", 0.061, 0.9849, 0.6374], ["Ti", 0.2449, 0.8288, 0.738], ["O", 0.2861, 0.2035, 0.5806], ["Lu", 0.2351, 0.2669, 0.8009], ["Lu", 0.125, 0.1159, 0.8923], ["Lu", 0.6578, 0.3474, 0.7978], ["O", 0.7916, 0.9952, 0.5448], ["Lu", 0.5856, 0.6463, 0.6486], ["Lu", 0.9208, 0.1015, 0.5928], ["O", 0.2375, 0.4704, 0.5583], ["O", 0.6705, 0.1796, 0.8956], ["Lu", 0.1458, 0.3371, 0.5976], ["O", 0.4091, 0.834, 0.7245], ["O", 0.9377, 0.8992, 0.7888], ["O", 0.9275, 0.1061, 0.9063], ["O", 0.5553, 0.0628, 0.5868], ["O", 0.6327, 0.6192, 0.9874], ["Lu", 0.346, 0.3721, 0.6932], ["O", 0.549, 0.8196, 0.5487], ["O", 0.7736, 0.7623, 0.5682], ["O", 0.6219, 0.624, 0.4568], ["O", 0.0198, 0.2379, 0.644], ["O", 0.7835, 0.5601, 0.887], ["Lu", 0.9262, 0.8888, 0.6921], ["O", 0.2553, 0.9324, 0.5767], ["O", 0.4824, 0.3127, 0.6407], ["Lu", 0.6396, 0.3742, 0.6004], ["O", 0.3294, 0.6838, 0.551], ["O", 0.2049, 0.6671, 0.7317], ["Lu", 0.881, 0.6249, 0.5951], ["Lu", 0.4232, 0.1372, 0.6277], ["O", 0.8286, 0.3272, 0.8594], ["O", 0.6179, 0.1187, 0.988], ["Ti", 0.3936, 0.8235, 0.5704], ["O", 0.1345, 0.2487, 0.7423], ["O", 0.4372, 0.5476, 0.6778], ["O", 0.1352, 0.6188, 0.4459], ["Lu", 0.911, 0.5771, 0.938], ["O", 0.0328, 0.5096, 0.8953], ["Lu", 0.801, 0.5672, 0.7216], ["O", 0.1846, 0.7126, 0.6263], ["Lu", 0.4232, 0.8988, 0.8171], ["O", 0.7832, 0.2413, 0.5741], ["O", 0.5589, 0.9651, 0.7714], ["O", 0.1205, 0.0969, 0.4573], ["O", 0.5094, 0.2963, 0.9493], ["O", 0.4484, 0.4821, 0.4825], ["O", 0.5793, 0.522, 0.7868], ["Lu", 0.6343, 0.6463, 0.5323], ["O", 0.0853, 0.414, 0.8087], ["O", 0.9544, 0.7678, 0.9567], ["O", 0.2738, 0.2485, 0.8739], ["Lu", 0.2011, 0.4194, 0.9032], ["Ti", 0.062, 0.8451, 0.8198], ["Lu", 0.4889, 0.5879, 0.8451], ["Lu", 0.1845, 0.086, 0.5347], ["O", 0.5436, 0.78, 0.8556], ["O", 0.6267, 0.692, 0.7208], ["O", 0.5372, 0.55, 0.5887], ["O", 0.0219, 0.9582, 0.5564], ["O", 0.7621, 0.5499, 0.6494], ["O", 0.0159, 0.73, 0.5514], ["Ti", 0.4651, 0.1118, 0.7388], ["Lu", 0.5872, 0.9047, 0.9051], ["O", 0.8064, 0.0161, 0.6417], ["O", 0.8285, 0.427, 0.7754], ["O", 0.365, 0.1141, 0.7854], ["O", 0.7651, 0.5057, 0.5526], ["O", 0.3353, 0.1608, 0.6945], ["Ti", 0.8092, 0.1553, 0.8673], ["Lu", 0.6946, 0.3842, 0.9078], ["O", 0.9621, 0.462, 0.6944], ["O", 0.7895, 0.4431, 0.967], ["O", 0.328, 0.4398, 0.7589], ["O", 0.3073, 0.5172, 0.8563], ["Lu", 0.7548, 0.962, 0.7955], ["O", 0.5527, 0.3768, 0.8589], ["Lu", 0.9638, 0.2504, 0.7769], ["O", 0.2493, 0.0277, 0.9412], ["Lu", 0.1122, 0.1196, 0.6941], ["O", 0.0435, 0.6768, 0.8213], ["O", 0.0422, 0.221, 0.5514], ["O", 0.6359, 0.1294, 0.45], ["Lu", 0.4623, 0.2089, 0.889], ["O", 0.4806, 0.0262, 0.494], ["O", 0.465, 0.0198, 0.871], ["Lu", 0.0832, 0.6216, 0.6793], ["Lu", 0.2092, 0.5689, 0.7997], ["O", 0.5483, 0.0368, 0.6884], ["O", 0.9659, 0.7633, 0.6378], ["O", 0.1289, 0.9209, 0.7128], ["Lu", 0.8995, 0.9166, 0.9131], ["O", 0.9706, 0.4442, 0.5999], ["O", 0.2728, 0.2359, 0.4887], ["O", 0.643, 0.8304, 0.6568], ["O", 0.7867, 0.2739, 0.4827], ["Lu", 0.1626, 0.6353, 0.5191], ["Lu", 0.7391, 0.1255, 0.6927], ["Lu", 0.6745, 0.9157, 0.5971], ["O", 0.5465, 0.2965, 0.5466], ["O", 0.111, 0.6172, 0.9866], ["Lu", 0.3767, 0.357, 0.5274], ["O", 0.4301, 0.763, 0.6226], ["O", 0.7506, 0.9304, 0.7253], ["Lu", 0.9277, 0.5059, 0.8374], ["O", 0.5005, 0.7993, 0.9538], ["O", 0.7646, 0.9551, 0.865], ["O", 0.9306, 0.7019, 0.7178], ["O", 0.0781, 0.276, 0.9427]]}, "definitions": "The barrier for holes is the channel's valence edge less the insulator's, and that for electrons is the insulator's conduction edge less the channel's. By our own rule, the glass's valence edge passes over one filled level for every 20 anions, which in oxides usually puts it 0.2 to 0.7 eV under the highest, and with nitrogen can put it further. Its conduction edge passes over up to as many empty levels that are spread over fewer than ten atoms.", "run_times": ["r²SCAN and HSE06 on the channel's crystal in our DFT code (8 atoms): 26 s on 16 vCPUs (Intel Xeon).", "melt, quench and vibrations of the glass with PET-MAD, 6 runs (104 atoms): 2,195 to 2,573 s each on 4 vCPUs (AMD EPYC).", "r²SCAN relaxation of the glass in our DFT code, 6 runs (104 atoms): 209 to 984 s each on 16 vCPUs (AMD EPYC, Intel Xeon).", "levels of the glass in our DFT code, once with HSE06 and twice with dielectric-dependent PBE0, 6 runs (104 atoms): 580 to 1,068 s each on 16 vCPUs (AMD EPYC, Intel Xeon).", "melt and quench of the insulator on the channel with PET-MAD, 10 runs (221 atoms): 484 to 1,333 s each on 16 vCPUs (AMD EPYC, Intel Xeon).", "r²SCAN relaxation of the stack in our DFT code, 10 runs (221 atoms): 164 to 284 s each on 16 vCPUs (AMD EPYC)."]}